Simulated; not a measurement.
{"formula": "Ba4SeS3", "space_group": "Cmmm", "property": "self-trapping of a carrier as a small polaron", "of": {"carrier": "electron"}, "method": {"name": "r²SCAN+rVV10 supercell at one k-point, searched from several distortions in PBEsol, with the carrier's self-interaction avoided by taking its energy from an orbital of the distorted, neutral cell and its forces from a run with a twentieth of it", "program": "VASP 6.6.1, with our DFT code for the permittivities", "known_error": "In 34 cases in oxides and halides, of which only three were free holes, it agreed with measurement on whether a carrier traps itself."}, "notes": ["A starting distortion around a single atom was calculated for Ba, and for no other element.", "Only a few of the crystal's bonds and sites were distorted, so a trap elsewhere isn't ruled out.", "The remaining notes are on the crystal's structure and ground state.", "The gap in r²SCAN+rVV10 is typically 20 to 30% too narrow, by our tests."], "structure": {"cell": {"a": 9.118, "b": 12.894, "c": 4.558}, "sites": [["Ba", "4g", 0.2446, 0, 0], ["Ba", "4j", 0, 0.2473, 0.5], ["Se", "2c", 0.5, 0, 0.5], ["S", "2d", 0, 0, 0.5], ["S", "4e", 0.25, 0.25, 0]], "relaxed_in": "r²SCAN+rVV10", "starting_structure": "a calculated one from the Alexandria database"}, "values": {"trapping_energy_eV": 0.0}, "ground_state": {"method": "r²SCAN+rVV10", "program": "our DFT code", "energy_above_hull_meV_per_atom": 5, "magnetic_order": "none"}, "notes_on_the_results": {"notes": ["The supercell has 48 atoms, and its images lie 12.1 Å apart. In that cell, at one mean-value k-point, away from Γ, VASP relaxed two starting distortions with PBEsol, in which none bound the electron, and then the likeliest of them with r²SCAN+rVV10. In r²SCAN+rVV10, at that k-point, the undistorted cell's lowest empty orbital is 93% on Ba, counting only what lies within spheres about the atoms, which would miss much of it if it is s-like.", "No self-trapped electron was found. From the likeliest starting structure it spread too far to count as localised in both functionals, even when the forces that it exerts on the atoms were artificially increased. So the trapping energy is given as 0. A large polaron, wider than the cell, isn't ruled out."]}, "run_times": {"this_property": ["Our DFT code, r²SCAN single point, 2 runs (8 atoms): 7 s (32 k-points) and 11 s (128 k-points) on 4 vCPUs (AMD EPYC).", "Our DFT code, r²SCAN single point with band energies, 2 runs (8 atoms, 32 k-points): 9 s (bands at 15 k-points) and 15 s (bands at 63 k-points) on 4 vCPUs (AMD EPYC).", "Our DFT code, r²SCAN DFPT Γ-point phonons, permittivity and Born charges with their ground state (8 atoms, 54 k-points, further k-points of its own for the field's response): 37 s on 16 vCPUs (Intel Xeon)."]}}